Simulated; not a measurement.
{"formula": "Rb2ZnBr4", "space_group": "Pnma", "property": "refractive index and optical absorption", "method": {"name": "r²SCAN+rVV10 by independent particles, moved to HSE06's gap, without excitons, local fields, phonons or spin–orbit coupling", "program": "dft", "known_error": "In our tests on 54 crystals with direct gaps over 1.2 eV, it missed the refractive index measured below the gap by 3% on average, while Abbe numbers were about a quarter too high, and absorption near the edge was often only half the measured."}, "notes": ["The onsets rest on HSE06's gap, which is too narrow in such halides, and leave out excitons, which lower a real edge and so take back part of that error. In our tests on five, that gap lay from 1.5 eV under the measured edge of absorption to 0.3 above it.", "The remaining notes are on the crystal's structure and ground state.", "The gap of a halide in r²SCAN+rVV10 is typically 25 to 35% too narrow, by our tests."], "caution": "Some of these results are doubtful; see the notes after them.", "values": {"refractive_index_at_long_wavelengths": 1.72, "electronic_permittivity": 2.96, "refractive_index_at_589_nm": 1.75, "refractive_index_at_589_nm_by_polarisation": {"along a": 1.76, "along b": 1.75, "along c": 1.74}, "birefringence_at_long_wavelengths": 0.021, "birefringence_at_589_nm": 0.022, "abbe_number": 35, "onset_of_direct_absorption_at_1_per_μm_eV": 5.05, "onset_above_band_gap_eV": 0.09, "onset_of_direct_absorption_at_10_per_μm_eV": 5.75, "direct_absorption_at_589_nm_per_μm": 0, "efficiency_of_an_ideal_solar_cell_0.5_μm_thick_by_direct_absorption_percent": 0.0}, "structure": {"cell": {"a": 9.661, "b": 7.488, "c": 13.178}, "sites": [["Rb", "4c", 0.0207, 0.25, 0.1707], ["Rb", "4c", 0.3778, 0.25, 0.9163], ["Zn", "4c", 0.2741, 0.25, 0.5763], ["Br", "4c", 0.0205, 0.25, 0.9082], ["Br", "4c", 0.1849, 0.25, 0.4055], ["Br", "8d", 0.1746, 0.5079, 0.6548]], "relaxed_in": "r²SCAN+rVV10", "starting_structure": "a calculated one from the Materials Project"}, "ground_state": {"method": "r²SCAN+rVV10", "program": "dft", "energy_above_hull_meV_per_atom": 0, "magnetic_order": "none"}, "notes_on_the_results": {"notes": ["Every transition is moved up by 0.66 eV, which makes the least direct gap 4.96 eV, as in HSE06. That is also its band gap.", "The transition across r²SCAN+rVV10's least direct gap, at Γ, is allowed: its Kane energy 2|p|²/m is 2.40 eV, as a mean over polarisations (0.00 along a, 7.2 along b and 0.00 along c).", "Some polarisation reaches 1 per μm at 4.97 eV, and at 5.35 eV all of them do, a spread of 0.38 eV. By axis, it is first reached at 5.35 eV along a, 4.97 eV along b and 5.20 eV along c.", "Up to 12 eV, the mean ε₂, smoothed by 0.1 eV, has peaks of 2.0 at 6.7 eV and 5.1 at 8.2 eV.", "Spin–orbit coupling, which is left out, narrows the band gap by 0.09 eV, and may move the onsets by as much."]}, "run_times": {"this_property": ["HSE06 single point with band energies (28 atoms, 8 k-points, bands at 4 k-points): 47 s on 32 vCPUs (Intel Xeon).", "r²SCAN+rVV10 single point with independent-particle optics (28 atoms, 24 k-points, 279 bands, k·p interpolation between the k-points): 73 s on 16 vCPUs (Intel Xeon).", "r²SCAN+rVV10 single point with independent-particle optics (28 atoms, 24 k-points, 1 k-point for the optics, 76 empty bands): 34 s on 16 vCPUs (Intel Xeon).", "Together these used 54 vCPU-minutes."]}}